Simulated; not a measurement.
{"formula": "NbMnB3", "space_group": "Cmcm", "property": "electric field gradients and quadrupole couplings", "method": {"name": "r²SCAN", "program": "dft", "known_error": "In our tests on 74 crystals, none a known magnet or with a U, 83 quadrupole couplings lay typically 10% from the measured ones, but small ones can be far off, and in four salts with nearly degenerate d orbitals Fe's Mössbauer splittings were mostly 1.6 to 3 times too large."}, "notes": ["The gradients are for atoms at rest. Vzz is the tensor's principal value of largest size. A coupling is the size of eQVzz/h, for the isotope's tabulated quadrupole moment Q (Stone, IAEA, INDC(NDS)-0833, 2021). A site's number counts its element's sites in the structure's order.", "The gradients are those of the magnetic state, whose order, uneven filling of the orbitals or slight distortion can give a site a gradient or an asymmetry that the structure's symmetry forbids. Where it makes a site's atoms differ, the largest is given. An NQR line leaves out the hyperfine field of that order, which would split it.", "The remaining notes are on the crystal's structure and ground state.", "r²SCAN can give a metal moments that are too large, or that the real one lacks, and can choose the wrong order."], "caution": "Some of these results are doubtful; see the notes after them.", "structure": {"cell": {"a": 3.209, "b": 18.317, "c": 3.054}, "sites": [["Nb", "4c", 0, 0.0738, 0.25], ["Mn", "4c", 0, 0.7941, 0.25], ["B", "4c", 0, 0.3747, 0.25], ["B", "4c", 0, 0.4752, 0.25], ["B", "4c", 0, 0.677, 0.25]], "relaxed_in": "r²SCAN", "starting_structure": "a calculated one from the Open Quantum Materials Database"}, "values": {"sites": {"Nb": {"Vzz_1e21_V_per_m2": 4.29, "asymmetry": 0.6, "isotope": "93Nb", "quadrupole_coupling_size_MHz": 33.2, "highest_NQR_line_MHz": 5.37}, "Mn": {"Vzz_1e21_V_per_m2": -3.34, "asymmetry": 0.29, "isotope": "55Mn", "quadrupole_coupling_size_MHz": 26.6, "highest_NQR_line_MHz": 7.86}, "B1": {"Vzz_1e21_V_per_m2": 0.26, "asymmetry": 0.13, "Vzz_axis": "along b (towards a neighbouring B)", "isotope": "11B", "quadrupole_coupling_size_MHz": 0.251, "highest_NQR_line_MHz": 0.126}, "B2": {"Vzz_1e21_V_per_m2": 0.12, "asymmetry": 0.27, "Vzz_axis": "along b (towards a neighbouring B)", "isotope": "11B", "quadrupole_coupling_size_MHz": 0.118, "highest_NQR_line_MHz": 0.06}, "B3": {"Vzz_1e21_V_per_m2": 0.21, "asymmetry": 0.47, "Vzz_axis": "along a", "isotope": "11B", "quadrupole_coupling_size_MHz": 0.201, "highest_NQR_line_MHz": 0.104}}}, "ground_state": {"method": "r²SCAN", "program": "dft", "energy_above_hull_meV_per_atom": 3, "magnetic_order": "antiferromagnetic"}, "notes_on_the_results": {"notes": ["By Löwdin's projections, B1's p orbital along the axis of Vzz holds 0.84 electrons, and the two across it 0.90 each on average; B2's p orbital along the axis of Vzz holds 0.84 electrons, and the two across it 0.88 each on average; B3's p orbital along the axis of Vzz holds 0.92 electrons, and the two across it 0.90 each on average. These counts move charge from anions to cations, so they compare only between sites with like neighbours, and to about 0.03 electron. In our tests an imbalance of under 0.2 electron followed the gradient poorly.", "At Nb and Mn, a coarser mesh of k-points may change the gradient by up to a quarter, or by 0.04 × 10²¹ V/m² where it is small."]}, "run_times": {"this_property": ["r²SCAN single point with electric field gradients, 2 runs (20 atoms, spin-polarised): 32 s (484 k-points) and 67 s (1,122 k-points) on 16 vCPUs (AMD EPYC).", "r²SCAN single point (20 atoms, 480 k-points, spin-polarised): 37 s on 16 vCPUs (AMD EPYC).", "Together these used 36 vCPU-minutes."]}}